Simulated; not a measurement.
{"formula": "Rb3NaCd2F9", "space_group": "P-3m1", "property": "magnetic ground state among collinear orders", "method": {"name": "r²SCAN", "program": "dft", "known_error": "On oxides and halides that come out as metals without a U in our tests, it told rightly whether a magnet has a net moment or is an antiferromagnet in 25 of 44, and gave moments to 32 of 38 that have no magnetic order. Its competing phases and elements may have used any of our builds. Put on one zero, their energies agreed within 0.13 meV per atom in nine of ten, but about one magnetic run in fifty ended in another state."}, "notes": ["The moments are spins alone, and a site's is that within a sphere whose radius is about 0.4 of its atom's shortest bond.", "A label such as F1 counts that element's sites, in the structure's order.", "Without a U, r²SCAN can turn an insulating oxide or halide with moments into a metal.", "r²SCAN can give a metal moments that are too large, or that the real one lacks, and can choose the wrong order."], "caution": "Some of these results are doubtful; see the notes after them.", "structure": {"cell": {"a": 6.16, "c": 7.585}, "sites": [["Rb", "1a", 0, 0, 0], ["Rb", "2d", "1/3", "2/3", 0.3494], ["Na", "1b", 0, 0, 0.5], ["Cd", "2d", "1/3", "2/3", 0.8325], ["F", "3e", 0.5, 0, 0], ["F", "6i", 0.1682, 0.8318, 0.6745]], "relaxed_in": "r²SCAN", "starting_structure": "a calculated one from the Alexandria database"}, "values": {"magnetic_order": "ferromagnetic", "kind_of_order_is_decided_in_this_method": false, "net_moment_μB_per_formula_unit": 1.0, "magnetisation_T": 0.047, "site_moments_μB": {"Cd": 0.12, "F1": 0.1, "F2": 0.09}, "spin_polarisation_at_fermi_level_percent": -100, "whole_band_gap_of_the_insulating_spin_eV": 5.51, "list_of_orders": [{"order": "parallel spins", "energy_meV_per_magnetic_atom": 0}, {"order": "no moments", "energy_meV_per_magnetic_atom": 39}]}, "ground_state": {"method": "r²SCAN", "program": "dft", "energy_above_hull_meV_per_atom": 0}, "notes_on_the_results": {"notes": ["By their coarse meshes of k-points, the list's energies can be several meV off.", "The polarisation is averaged over about 0.1 eV, and is negative since it favours the minority spin.", "The magnetic order is undecided, since a rougher run with opposed spins, which are slight within the atomic spheres, ended near or below parallel spins and wasn't followed up. The values are for the lowest of the other states. The pairs that F bridges at over 140° are Cd–F–Cd at 4.37 Å (180°).", "No state is clearly lower than this one, of those found from seven collinear starts. The list's distances and energies, per Cd, are from rougher runs with fewer k-points, on the structure relaxed from parallel spins. With the full k-points, and relaxed only where that promised a gain, the best other state lies 41 meV per Cd higher. One rougher run, whose opposed spins are slight within the atomic spheres, ended 1.9 meV per Cd above parallel spins, and isn't counted among the other states. So parallel spins may lead by less or not at all.", "The ground state's Fermi level lies about 0.2 eV below a gap of about 5.1 eV, with 1 hole between them for every 15 atoms. It is a half-metal, with its gap in the majority spin."]}}